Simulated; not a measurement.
{"formula": "Cu2B2Se3S", "space_group": "C2", "property": "dielectric response", "method": {"name": "r²SCAN perturbation theory, at 0 K", "program": "dft"}, "notes": ["Our six compounds of Cu had electronic permittivities 15 to 38% too high.", "The indices and the reflectance, at normal incidence, hold well below the gap and above the vibrations, and the polarisability is by Clausius and Mossotti's relation. A single permittivity is a mean over directions, and the single index and the reflectance follow from the mean electronic permittivity. The principal indices are listed lowest first, and the birefringence is their spread.", "Tensors have x along a and y in the plane of a and b, and a Born tensor is that of the atom at its site's listed position, with a row for each direction of the field. An element's sites are numbered in the structure's order.", "The listed frequencies are harmonic, at Γ and transverse, with each degenerate set given once. Stability away from Γ wasn't calculated.", "The static permittivity is for a cell that keeps its shape, so it leaves out any part from a piezoelectric strain.", "The remaining notes are on the crystal's structure and ground state.", "r²SCAN puts Cu's and Ag's filled d levels too high, so such a compound's gap is typically 0.6 to 1.1 eV too narrow, and can close."], "caution": "Some of these results are doubtful; see the notes after them.", "values": {"static_permittivity": 9.75, "electronic_permittivity": 8.61, "ionic_permittivity": 1.14, "refractive_index": 2.93, "principal_refractive_indices": [2.882, 2.959, 2.959], "birefringence": 0.077, "reflectance_below_the_gap": 0.242, "electronic_polarisability_Å3_per_formula_unit": 22.1, "static_permittivity_tensor": [[9.53, 0, 0.17], [0, 9.83, 0], [0.17, 0, 9.89]], "electronic_permittivity_tensor": [[8.32, 0, 0.09], [0, 8.76, 0], [0.09, 0, 8.74]], "born_charges_e": [{"site": "Cu", "mean": 0.65, "tensor": [[0.58, 0.13, -0.14], [0, 0.7, 0.24], [-0.12, -0.03, 0.67]]}, {"site": "B", "mean": 1.71, "tensor": [[1.78, 0.08, 0.15], [0.07, 1.66, 0.06], [0.11, -0.12, 1.7]]}, {"site": "Se1", "mean": -1.16, "tensor": [[-0.74, 0, -0.05], [0, -0.99, 0], [-0.15, 0, -1.76]]}, {"site": "Se2", "mean": -1.1, "tensor": [[-1.02, 0.42, -0.17], [0.41, -1.32, 0.25], [-0.13, 0.2, -0.97]]}, {"site": "S", "mean": -1.36, "tensor": [[-1.93, 0, 0.39], [0, -1.1, 0], [0.43, 0, -1.06]]}], "infrared_active_frequencies_cm-1": [78, 89, 117, 139, 164, 170, 215, 218, 221, 224, 230, 234, 315, 319, 330, 492, 522, 541, 578, 597, 614], "permittivity_that_each_adds": [0.03, 0.01, 0.01, 0.01, 0.07, 0.12, 0.01, 0.01, 0.02, 0.0, 0.01, 0.0, 0.02, 0.0, 0.0, 0.33, 0.04, 0.08, 0.04, 0.2, 0.14], "other_optical_frequencies_cm-1": [], "highest_polar_longitudinal_frequency_cm-1": 630}, "structure": {"cell": {"a": 10.737, "b": 5.263, "c": 5.166, "beta": 117.81}, "sites": [["Cu", "4c", 0.1166, 0, 0.8531], ["B", "4c", 0.1214, 0.4779, 0.3818], ["Se", "2a", 0, 0.6847, 0], ["Se", "4c", 0.2494, 0.233, 0.2929], ["S", "2b", 0, 0.29, 0.5]], "relaxed_in": "r²SCAN", "starting_structure": "a calculated one from the Open Quantum Materials Database"}, "ground_state": {"method": "r²SCAN", "program": "dft", "energy_above_hull_meV_per_atom": 43, "magnetic_order": "none"}, "notes_on_the_results": {"notes": ["The k-mesh may be coarse for the vibrations. It wasn't refined further, since a small error in their forces would change the static permittivity by under 4%.", "Of the 1.14 that the ions add to the mean permittivity, 0.33 comes from the vibration at 492 cm⁻¹ (kinetic energy 88% B), 0.20 from that at 597 cm⁻¹ (90% B) and 0.14 from that at 614 cm⁻¹ (88% B and 11% S). The lowest vibration that adds 0.1 or more is at 170 cm⁻¹ (63% Cu and 27% Se), and adds 0.12. The polar vibrations' mean frequency, weighted by what each adds and taken over inverse squares, is 317 cm⁻¹. That leaves out those under 164 cm⁻¹, which together add only 0.06.", "The lowest optical vibration's kinetic energy is 64% Cu and 32% Se, and the highest one's 88% B and 11% S."], "on_the_method": {"known_error": "In our tests against measurements, in r²SCAN, electronic permittivities over 5, in transition metals' compounds, were typically 16% too high (12 crystals), and static ones under 20 in those compounds were 13% off (10, mostly measured at room temperature)."}}, "run_times": {"this_property": ["r²SCAN DFPT Γ-point phonons, permittivity and Born charges with their ground state (8 atoms, 135 k-points, further k-points of its own for the field's response): 98 s on 4 vCPUs (AMD EPYC 9R45)."]}}